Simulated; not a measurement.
{"formula": "La2Ir3CuAs4", "space_group": "P-4m2", "property": "orbital make-up of the electronic states", "method": {"name": "r²SCAN, with Löwdin's projections of the states", "program": "our DFT code", "known_error": "In our tests on 61 crystals, our DFT code and VASP agreed within 0.05 eV on a centre and 1 point on a share nine times in ten, but another choice of orbitals often changes a share by 10 to 60% of itself, and typically moves a centre by 0.1 eV, or by 0.3 for an early metal's d and 0.7 for a metal's p."}, "notes": ["Our DFT code projects the states on free atoms' orbitals, made orthogonal by Löwdin's method, and our own script averages over energy, so counts and shares are approximate.", "A shell's centre is the mean energy of the middle 80% of its filled states, over all its element's atoms, and its marks are the means around their 10% and 90% points. Its count includes its share of the bonds, so a formally empty shell has one too.", "Energies are from the Fermi level, and states are counted down to −12 eV, or −17 for La 5d, As 4s and As 4p. A shell may have gaps between its marks, so its centre is a mean and needn't be a level. Weight in a distant band can pull a mark far out, and the centre too.", "Densities of states are of both spins, and are converged to about 5%, except beside narrow peaks and in dips. Those at the Fermi level are averaged over about 0.1 eV, so beside a steep edge they take in its tail.", "The rest of the states lies in shells that aren't named, such as most elements' outer s, or in no orbital, as between the atoms. Most metals' empty p shells aren't projected on, so their neighbours' counts and shares take in part of that weight.", "The d shell of La is wide enough to take in part of the neighbours' states, so its weight in the filled states and at the Fermi level can be too high.", "The f shell of La is empty in the free atom, so its count is mixed in from other states, and its weight in the filled states and at the Fermi level depends much on the projection.", "These states are calculated without spin–orbit coupling, which would split Ir 5d."], "values": {"filled_shells": {"La 5d": {"electrons_per_atom": 2.2, "centre_eV": -2.9, "lower_mark_eV": null, "upper_mark_eV": -0.5}, "La 4f": {"electrons_per_atom": 0.2, "centre_eV": -1.85, "lower_mark_eV": -5.2, "upper_mark_eV": -0.2}, "Ir 5d": {"electrons_per_atom": 8.0, "centre_eV": -3.05, "lower_mark_eV": -5.6, "upper_mark_eV": -1.0}, "Cu 3d": {"electrons_per_atom": 9.7, "centre_eV": -3.24, "lower_mark_eV": -4.4, "upper_mark_eV": -2.2}, "As 4s": {"electrons_per_atom": 1.5, "centre_eV": -12.01, "lower_mark_eV": -13.1, "upper_mark_eV": -6.8}, "As 4p": {"electrons_per_atom": 3.5, "centre_eV": -4.46, "lower_mark_eV": -6.7, "upper_mark_eV": -1.1}}, "states_at_the_fermi_level_per_eV_per_atom": 0.45, "mean_states_per_eV_per_atom_in_ranges_from_the_fermi_level": {"−1.5 to 0 eV": 0.61, "−0.3 to 0 eV": 0.53, "0 to 0.3 eV": 0.42, "0 to 1.5 eV": 0.32}, "shares_at_the_fermi_level_percent": {"Ir 5d": 36, "As 4p": 24, "La 5d": 19, "La 4f": 4, "As 4s": 4, "Cu 3d": 3, "the rest": 9}, "states_at_the_fermi_level_per_eV_per_atom_of_its_element": {"La 5d": 0.43, "La 4f": 0.1, "Ir 5d": 0.55, "Cu 3d": 0.14, "As 4s": 0.043, "As 4p": 0.28}}, "structure": {"cell": {"a": 4.389, "c": 9.754}, "sites": [["La", "2g", 0, 0.5, 0.2511], ["Ir", "1a", 0, 0, 0], ["Ir", "2g", 0, 0.5, 0.6139], ["Cu", "1b", 0.5, 0.5, 0], ["As", "1c", 0.5, 0.5, 0.5], ["As", "1d", 0, 0, 0.5], ["As", "2g", 0, 0.5, 0.8689]], "relaxed_in": "r²SCAN", "starting_structure": "a calculated one from the Alexandria database"}, "ground_state": {"method": "r²SCAN", "program": "our DFT code", "energy_above_hull_meV_per_atom": 42, "magnetic_order": "none"}, "notes_on_the_results": {"notes": ["Part of La 5d lies far down, among the s bands, which pull its lower mark down to −9.2 eV, so that isn't given as a value.", "Within 1.5 eV of the Fermi level the density of states, per eV and atom and averaged over about 0.1 eV, is highest (0.82) at −1.00 eV. Within 1.5 eV of the Fermi level it is lowest (0.24) at +0.85 eV."]}, "run_times": {"this_property": ["Our DFT code, r²SCAN single point with density of states (10 atoms, 256 k-points, 1,575-point k-mesh for the density of states): 38 s on 16 vCPUs (AMD EPYC)."]}}